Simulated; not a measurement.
{"formula": "MgRh2Zn", "space_group": "P4/mmm", "property": "relaxed structure and formation energy", "method": {"name": "r²SCAN", "program": "dft", "known_error": "On alloys and other crystals with few anions or none in our tests, it missed measured formation enthalpies by 0.05 eV per atom and volumes by 1.5% on average. Its competing phases and elements may have used any of our builds. Put on one zero, their energies agreed within 0.13 meV per atom in nine of ten, but about one magnetic run in fifty ended in another state."}, "notes": ["A learned potential took the relaxation's first steps, and DFT finished it. No distortion of lower symmetry was looked for, except any that an order of spins or orbitals brings, so the crystal may be unstable against one.", "The hull is built from a list of measured and predicted phases of these elements, in the same method. Most of those were relaxed by a learned potential and then loosely by DFT, which in a few left the potential's cell as it was.", "In our tests the cohesive energies of 22 transition metals missed by 0.4 eV per atom on average, and a compound carries its elements' errors in proportion.", "The states at the Fermi level are averaged over about 0.1 eV.", "The formation energy is relative to hcp Mg, fcc Rh and hcp Zn."], "caution": "Some of these results are doubtful; see the notes after them.", "values": {"formation_energy_eV_per_atom": -0.457, "energy_above_hull_meV_per_atom": 0, "cohesive_energy_eV_per_atom": 3.97, "band_gap_eV": 0.0, "states_at_fermi_level_per_eV_per_atom": 0.48, "unenhanced_sommerfeld_coefficient_mJ_per_K2_per_mol_of_atoms": 1.12, "density_g_per_cm3": 8.82, "volume_Å3_per_atom": 13.91, "magnetic_order": "none", "dimensions_of_bonding": 3, "is_polar": false, "nearest_neighbours_Å": {"Mg–Rh": 2.62, "Rh–Zn": 2.62}, "neighbours": {"Mg": "8 Rh at 2.62 Å, 4 Zn at 3.02 Å and 2 Mg at 3.05 Å", "Rh": "4 Mg at 2.62 Å, 4 Zn at 2.62 Å and 6 Rh (4 at 3.02 and 2 at 3.05 Å)", "Zn": "8 Rh at 2.62 Å, 4 Mg at 3.02 Å and 2 Zn at 3.05 Å"}, "lowest_mixture_of_other_formulas": [{"formula": "Mg2Rh3Zn", "space_group": "Cmmm", "share_of_atoms": 0.667, "formation_energy_eV_per_atom": -0.46, "structure_is_from": "Alexandria"}, {"formula": "MgRh6Zn5", "space_group": "Immm", "share_of_atoms": 0.333, "formation_energy_eV_per_atom": -0.445, "structure_is_from": "Alexandria"}], "energy_above_that_mixture_meV_per_atom": -2}, "structure": {"cell": {"a": 4.269, "c": 3.052}, "sites": [["Mg", "1a", 0, 0, 0], ["Rh", "2e", 0, 0.5, 0.5], ["Zn", "1c", 0.5, 0.5, 0]], "relaxed_in": "r²SCAN", "before_relaxation": {"source": "a calculated one from the Open Quantum Materials Database", "space_group": "P4/mmm", "cell": {"a": 4.31, "c": 3.093}, "sites": [["Mg", "1a", 0, 0, 0], ["Rh", "2e", 0, 0.5, 0.5], ["Zn", "1c", 0.5, 0.5, 0]]}}, "notes_on_the_results": {"notes": ["Learned potentials relaxed some other structures of this formula and put them higher, and DFT didn't calculate them, so one may still be lower. The nearest is in space group Fm-3m, and is estimated to lie about 10 meV per atom higher.", "The relaxed crystal is itself among the listed phases, one from OQMD.", "No lower state came from starting with parallel or opposed spins."]}, "run_times": {"relaxation_and_ground_state": ["The learned potential PET-MAD, first guess at the structure, which DFT may not use (4 atoms): 13 s on 4 vCPUs (AMD EPYC).", "r²SCAN single point (4 atoms, 160 k-points, spin-polarised): 6 s on 4 vCPUs (AMD EPYC).", "r²SCAN relaxation (4 atoms, 648 k-points, 5 steps): 9 s on 4 vCPUs (Intel Xeon).", "r²SCAN single point, 9 runs (light settings): from 5 s (4 atoms, 512 k-points) to 10 s (8 atoms, 256 k-points, spin-polarised) on 4 vCPUs (AMD EPYC), summing to 72 s.", "r²SCAN relaxation (4 atoms, 3,630 k-points, 5 steps): 12 s on 16 vCPUs (AMD EPYC).", "r²SCAN single point with band energies (4 atoms, 784 k-points, bands at 354 k-points): 8 s on 4 vCPUs (AMD EPYC).", "Together these used 10 vCPU-minutes."]}}